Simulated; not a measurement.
{"formula": "SrAg2ZnAl", "space_group": "Imm2", "property": "Bader charges", "method": {"name": "r²SCAN, with Bader's analysis of the density", "program": "our DFT code", "known_error": "In our tests on over 100 crystals, our DFT code's and VASP's mean charges of an element differed by 0.01 e in the median, and by about 0.3 e at most, in perchlorates, where our DFT code's match a calculation with all the electrons."}, "notes": ["Sites are numbered by element in the order of the structure's list, and are given only where an element's atoms differ by 0.05 e or more.", "A Bader charge is not an oxidation state: in a salt it's usually smaller, and in an alloy it also counts how the atoms share the space.", "Our own script averages the atoms' charges, and gives any maximum of the density on a bond between two like atoms of a non-metal or metalloid to those atoms.", "Electrons between the atoms, as in an electride, count as an atom's unless the density has a maximum there."], "values": {"mean_charges_e": {"Sr": 1.41, "Ag": -0.73, "Zn": -0.52, "Al": 0.58}, "charges_of_unlike_sites_e": {"Ag1": -0.97, "Ag2": -0.49}, "mean_basin_volumes_Å3": {"Sr": 19.8, "Ag": 25.4, "Zn": 21.4, "Al": 17.7}}, "structure": {"cell": {"a": 4.465, "b": 4.372, "c": 11.231}, "sites": [["Sr", "2a", 0, 0, 0], ["Ag", "2a", 0, 0, 0.3864], ["Ag", "2b", 0, 0.5, 0.7424], ["Zn", "2a", 0, 0, 0.62], ["Al", "2b", 0, 0.5, 0.2471]], "relaxed_in": "r²SCAN", "starting_structure": "a calculated one from the Alexandria database"}, "ground_state": {"method": "r²SCAN", "program": "our DFT code", "energy_above_hull_meV_per_atom": 72, "magnetic_order": "none"}, "run_times": {"this_property": ["Our DFT code, r²SCAN single point with Bader charges (5 atoms, 864 k-points): 40 s on 4 vCPUs (Intel Xeon)."]}}